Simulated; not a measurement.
{"capacitor": "A film of wurtzite GaN (0001), 8 cation planes thick, at the polar bulk's lattice, between Si-ended CoSi₂(111) electrodes", "model": "It's a periodic stack at 0 K, which starts as one domain with abrupt, coherent interfaces, though the search may move their outermost anions. One slab of the electrode joins the film's top to the next image's bottom, which shorts the capacitor. The cell's area is 35.1 Å², each plane has 4 of the film's cations, and the electrodes are strained onto it. Unless a change is named, the film starts stoichiometric, in whole bilayers. Polarisation is counted from the flat, layered form's, so it points to the metal-polar face.", "method": "Plane-wave PAW DFT in VASP 6.6.1 at 520 eV, with 5 irreducible k-points, Gaussian smearing of 0.15 eV and no spin. For each face the learned potential PET-MAD proposed structures, from a basin-hopping search of the registry and the outermost atoms' places, at one orientation of the electrode. Where it found several low ones, they were ranked by three DFT steps each, in a film of 6 cation planes whose middle was held as in the bulk. The whole stack's atoms and its third cell vector were then relaxed in r²SCAN+rVV10, with PET-MAD proposing the steps. Every other method is a single point on that structure. A barrier is the distance from the Fermi level to the film's band edge, extrapolated to its outermost cations along the straight line of the electrostatic potential at its middle's atoms, whose slope is the field. In a polar (001) fluorite that line is fitted with a tail from each face, which falls to 31% a plane, so its field is the one that the middle would have without the faces' distortions. r²SCAN+rVV10's edges are those of a crystal that repeats the film's middle, on a Γ-centred mesh and without spin–orbit coupling. Each other method's edges are those, moved by its difference from r²SCAN+rVV10 in the bulk. r²SCAN+rVV10, PBEsol, LDA and RPBE, whose gaps are too small, are each self-consistent in the whole stack. The values with HSE06's edges keep r²SCAN+rVV10's potential and Fermi level in the stack. The polarisation is the Berry phase of the crystal that repeats the middle, and the displacement field adds the electrons' response to the film's field, by PBEsol's optical permittivity. A layer's offset is null where it lacks a fifth or more of the bulk's anions. A contact is a pair within 1.2 times the sum of its covalent radii, and isn't a bond where anions lie between two metals.", "known_errors": "These ideal interfaces miss our marks against measured ones, which are rough, oxidised and full of defects. Our 52 barriers with HSE06's edges are a mean of 0.6 eV (28%) off, counting three that we couldn't calculate as wholly wrong, and their changes between electrodes 0.47 eV (94%), with 71% of signs right. In GaN the Fermi level always came out too near the valence band, by up to 1.2 eV. In our own tests, HSE06 in the whole stack differed from its edges alone by a mean of 0.15 eV, and by up to 0.7 (25%). An electrode twice as thick moved two stacks' barriers by up to 0.07 eV (3%), and Quantum ESPRESSO matched VASP's PBEsol barriers to a mean of 0.01 eV (under 1%). The barriers' changes on switching also miss our mark. Eight are a mean of 0.7 eV (130%) from measured ones, which is worse than guessing no change. SrRuO₃'s screening length on BaTiO₃ is 2.1 and 3.4 times two measured ones. An electrode twice as thick moved two stacks' changes by 0.05 eV (14 and 10%). Faces of nearly the same energy can have very different barriers, and the search can miss a lower one. Between HfO₂, Hf₀.₅Zr₀.₅O₂ and ZrO₂ on one electrode, beyond the usual shift between those films, 30% of the barriers differed by over 0.25 eV (14% of their mean), and the worst by 2.5 eV, which can reverse the change on switching. So such a difference may come from the face that was found, and not from the film or electrode.", "numerical_checks": "The relaxation took 6 DFT points, and left a largest force of 0.011 eV/Å. A single point with spin ended with no moment over 0.05 µB. A finer k-mesh moves PBEsol's barriers by up to 0.068 eV (3.5% of its gap), and the voltage across the film from 0.816 to 0.841 V (by 3%).", "doubts": ["Some of these results are doubtful; see the notes after them."], "the_film's_bulk": {"lattice": "stress-free", "atoms_in_its_cell": 4, "that_cell's_r²SCAN+rVV10_edges_A": [3.181, 3.181, 5.181], "angles_deg": [90.0, 90.0, 120.0], "gaps_eV": {"r²SCAN+rVV10": 2.32, "PBEsol": 1.91, "LDA": 1.96, "RPBE": 2.01, "TASK": 3.0, "HSE06": 3.25}, "the_polar_phase's_r²SCAN+rVV10_polarisation_across_the_film_uC_per_cm2": 133.9, "its_PBEsol_optical_permittivity": 5.9}, "the_electrodes": {"crystal": "fluorite-type CoSi₂", "face": "Si-ended CoSi₂(111)", "r²SCAN+rVV10_bulk_a_b_c_A": [5.307, 5.307, 5.307], "principal_strains_to_fit_the_film_percent": [-2.1, -2.1], "atomic_planes": 9, "atoms_in_its_first_plane": {"Si": 3}}, "on_switching": {"about": "The downward state is the upward one inverted. Each polarity has its own lowest interfaces, so these include any change in their bonding or registry, which a real electrode may not follow. The effective screening length is ε₀ times the barrier's change over the displacement field's, and is negative where that bonding outweighs the imperfect screening.", "either_electrode": {"electron_barrier_with_the_polarisation_pointing_away_less_towards_it_eV": {"r²SCAN+rVV10": -0.92, "PBEsol": -0.82, "LDA": -0.82, "RPBE": -0.84, "the_methods_agree_in_sign": "yes", "PBEsol_on_a_finer_k-mesh": -0.84}, "r²SCAN+rVV10_effective_screening_length_A": -0.029}}, "polarised_upwards": {"outcome": "It stays polar, with 102% of the bulk's polarisation across its middle.", "between_the_outermost_cation_planes_A": 18.18, "barriers_at_the_bottom_and_top_eV": {"HSE06's edges on r²SCAN+rVV10's line-up": {"for_electrons": [0.62, 1.54], "for_holes": [2.61, 1.69]}, "r²SCAN+rVV10": {"for_electrons": [0.24, 1.17], "for_holes": [2.05, 1.13]}, "PBEsol": {"for_electrons": [0.03, 0.84], "for_holes": [1.86, 1.04]}, "LDA": {"for_electrons": [0.07, 0.89], "for_holes": [1.88, 1.06]}, "RPBE": {"for_electrons": [0.09, 0.93], "for_holes": [1.91, 1.06]}, "PBEsol_on_a_finer_k-mesh": {"for_electrons": [-0.04, 0.8], "for_holes": [1.93, 1.08]}}, "upward_field_in_the_film_MV_per_cm": {"r²SCAN+rVV10": 5.1, "PBEsol": 4.5, "LDA": 4.5, "RPBE": 4.6}, "r²SCAN+rVV10_in_the_middle": {"upward_polarisation_of_its_structure_at_no_field_uC_per_cm2": 136.1, "upward_displacement_field_uC_per_cm2": 138.7, "strain_across_the_film_percent": 0.0}, "r²SCAN+rVV10_cation_planes_from_the_bottom": {"height_A": [0.0, 2.59, 5.19, 7.78, 10.37, 12.96, 15.55, 18.18], "cations'_offset_above_their_layer's_anions_A": [0.66, 0.65, 0.65, 0.65, 0.65, 0.65, 0.65, 0.69], "that_offset_in_the_bulk_A": [0.64, 0.64, 0.64, 0.64, 0.64, 0.64, 0.64, 0.64], "states_at_the_Fermi_level_per_eV_and_cation": [0.01, 0.001, 0.00019, 6.3e-05, 0.00025, 0.0014, 0.0091, 0.073], "cations'_mean_Bader_charge_e": [1.61, 1.62, 1.62, 1.62, 1.62, 1.62, 1.62, 1.3]}, "r²SCAN+rVV10_interfaces": {"bottom": {"outermost_cations_to_the_electrode's_first_plane_A": 2.42, "that_plane's_buckling_A": 0.01, "outermost_non-metals'_heights_beyond_those_cations_A": {"N": [0.57, 0.68, 0.69, 0.7]}, "contacts_from_the_film_to_the_electrode": [{"pair": "N–Si", "per_nm2": 8.6, "shortest_and_mean_A": [1.83, 1.84]}, {"pair": "N–Co", "per_nm2": 2.9, "shortest_and_mean_A": [2.03, 2.03]}, {"pair": "Ga–Si", "per_nm2": 2.9, "shortest_and_mean_A": [2.77, 2.77]}], "Bader_charge_of_the_electrode's_nearer_half_e_per_nm2": 6.36, "outermost_non-metals'_mean_Bader_charges_e": {"N": -1.73}, "search": "Of 192 structures relaxed on PET-MAD, no other was distinct and low enough to try in DFT."}, "top": {"outermost_cations_to_the_electrode's_first_plane_A": 2.23, "that_plane's_buckling_A": 0.03, "outermost_non-metals'_heights_beyond_those_cations_A": {"N": [-0.72, -0.69, -0.68, -0.67]}, "contacts_from_the_film_to_the_electrode": [{"pair": "Ga–Si", "per_nm2": 8.6, "shortest_and_mean_A": [2.45, 2.48]}, {"pair": "Ga–Co", "per_nm2": 2.9, "shortest_and_mean_A": [2.56, 2.56]}], "Bader_charge_of_the_electrode's_nearer_half_e_per_nm2": -1.85, "outermost_non-metals'_mean_Bader_charges_e": {"N": -1.57}, "search": "PET-MAD relaxed 192 structures, and DFT tried 3. In J/m² over the chosen one they had 0.08, 0.00, 0.09 in r²SCAN+rVV10, roughly, and -0.04, 0.00, 0.13 on PET-MAD."}}, "r²SCAN+rVV10_structure": {"formula": "Ga32N32Si18Co9", "cell_A": [[6.363, 0.0, 0.0], [-3.181, 5.51, 0.0], [-1.154, 2.776, 30.358]], "only_these_atoms_are_printed": "those from 0.7 Å inside the outermost cations' planes to 3.7 Å outside", "atoms_x_y_z_A": "Co 1.51 2.73 -3.54; Co -1.66 4.60 -3.53; Co 4.71 0.91 -2.60; Si 0.80 0.93 -2.43; Si 3.48 2.94 -2.42; Si 0.33 4.37 -2.41; N 1.39 0.91 -0.70; N 3.22 3.51 -0.69; N 0.05 3.82 -0.68; N 4.74 0.91 -0.57; Ga 1.55 2.75 -0.02; Ga 3.07 5.39 0.00; Ga -1.49 2.74 0.01; Ga 3.10 0.12 0.02; N 4.79 2.71 17.50; N -0.11 5.49 17.51; N 1.56 2.83 17.51; Ga 4.71 0.88 18.12; Ga 1.52 0.97 18.13; Ga 3.20 3.68 18.13; Ga -0.05 3.68 18.35; Si 4.11 3.69 20.40; Si 1.04 1.81 20.43; Si 4.24 0.04 20.43; Co -0.07 3.69 20.91; Co 3.14 1.82 21.17; Co 6.33 0.04 21.22; Si 2.05 3.68 21.82"}}, "notes_on_the_results": {"doubts": ["In this stack, the bottom electrode's plane 3, counted from the film, slid over the next by 0.6 Å, out of its crystal's stacking.", "In this stack, the bottom electrode's plane 2, counted from the film, rearranged, with atoms 0.4 Å (rms) from its crystal's sites.", "In this stack, in r²SCAN+rVV10 a band edge at a face is within 0.3 eV of the Fermi level or past it, so carriers may spill into the film and screen it more than they would with the true gap."]}, "run_times": ["r²SCAN+rVV10 relaxation of the film's bulk crystal in VASP (4 atoms): 376 s on 32 vCPUs (AMD EPYC).", "r²SCAN+rVV10, PBEsol, LDA, RPBE, TASK band edges of the film's bulk crystal in VASP (4 atoms): 32 s on 32 vCPUs (AMD EPYC).", "HSE06 band edges of the film's bulk crystal in VASP (4 atoms): 191 s on 32 vCPUs (AMD EPYC).", "r²SCAN+rVV10 Berry phases and PBEsol optical permittivity of the film's bulk crystal in VASP (4 atoms): 230 s on 32 vCPUs (AMD EPYC).", "r²SCAN+rVV10 relaxation of an electrode's bulk crystal in VASP (12 atoms): 708 s on 16 vCPUs (AMD EPYC).", "search for an interface's structure with the learned potential PET-MAD, 2 runs (59 atoms): 213 to 289 s each on 32 vCPUs (AMD EPYC, Intel Xeon).", "first relaxation of a capacitor with the learned potential PET-MAD, 4 runs (75 to 91 atoms): 16 to 23 s each on 8 vCPUs (AMD EPYC).", "r²SCAN+rVV10 relaxation of a capacitor in VASP, with steps from PET-MAD, 4 runs (75 to 91 atoms): 1,287 to 1,930 s each on 32 vCPUs (AMD EPYC).", "r²SCAN+rVV10 single point of a capacitor in VASP, with Bader charges by critic2 (91 atoms): 889 s on 32 vCPUs (AMD EPYC).", "PBEsol, LDA, RPBE single points of a capacitor in VASP (91 atoms): 1,009 s on 32 vCPUs (Intel Xeon).", "PBEsol single point of a capacitor in VASP (91 atoms): 562 s on 32 vCPUs (AMD EPYC).", "r²SCAN+rVV10 single point of a capacitor with spin in VASP (91 atoms): 2,137 s on 32 vCPUs (AMD EPYC).", "single points of a capacitor in VASP, with no result: 882 s on 32 vCPUs (AMD EPYC).", "r²SCAN+rVV10 band edges and Berry phase of a crystal that repeats the film's middle in VASP (4 atoms): 32 s on 32 vCPUs (Intel Xeon)."]}